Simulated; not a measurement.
{"formula": "BiTeBr", "space_group": "P6_3mc", "property": "electric field gradients and quadrupole couplings", "method": {"name": "r²SCAN+rVV10", "program": "dft", "known_error": "In our tests on 74 crystals, 83 quadrupole couplings of various elements lay typically 10% from the measured ones, and within 25% four times in five, though small ones can be far off."}, "notes": ["The gradients are for atoms at rest. Vzz is the tensor's principal value of largest size. A coupling is the size of eQVzz/h, for the isotope's tabulated quadrupole moment Q (Stone, IAEA, INDC(NDS)-0833, 2021, and for Bi arXiv:2503.19488). The gradients are calculated with harder PAW data than usual, which can change the gradients at elements other than Bi by about a tenth.", "Spin–orbit coupling is left out, which can move the gradients at and beside Bi and Te. In our tests it moved some heavy elements' by next to nothing, and Bi's in Bi₂Se₃ by over half.", "The remaining notes are on the crystal's structure and ground state.", "The ground state's two gaps alone don't show whether spin–orbit coupling has inverted the bands.", "Without spin–orbit coupling, the gap in r²SCAN+rVV10 of a compound of Pb, Bi or Po can be far wider than the real one, as it is in PbTe and Bi₂Te₃.", "With spin–orbit coupling a gap in r²SCAN+rVV10 is usually too narrow, unless the bands are inverted, so it needn't be nearer the real one than the gap without."], "values": {"sites": {"Bi": {"Vzz_1e21_V_per_m2": 2.9, "asymmetry": 0.0, "Vzz_axis": "along c", "isotope": "209Bi", "quadrupole_coupling_size_MHz": 29.6, "highest_NQR_line_MHz": 4.93}, "Te": {"Vzz_1e21_V_per_m2": -5.18, "asymmetry": 0.0}, "Br": {"Vzz_1e21_V_per_m2": 4.01, "asymmetry": 0.0, "isotope": "79Br", "quadrupole_coupling_size_MHz": 29.9, "highest_NQR_line_MHz": 15.0}}}, "structure": {"cell": {"a": 4.281, "c": 13.273}, "sites": [["Bi", "2b", "1/3", "2/3", 0], ["Te", "2b", "1/3", "2/3", 0.3691], ["Br", "2a", 0, 0, 0.141]], "relaxed_in": "r²SCAN+rVV10", "starting_structure": "a calculated one from the Alexandria database"}, "ground_state": {"method": "r²SCAN+rVV10", "program": "dft", "energy_above_hull_meV_per_atom": 0, "magnetic_order": "none"}, "notes_on_the_results": {"notes": ["By Löwdin's projections, Bi's p orbital along the axis of Vzz holds 0.80 electrons, and the two across it 0.82 each on average. These counts move charge from anions to cations, so they compare only between sites with like neighbours, and to about 0.03 electron. In our tests an imbalance of under 0.2 electron followed the gradient poorly."]}, "run_times": {"this_property": ["r²SCAN+rVV10 single point with electric field gradients (6 atoms, 243 k-points, 800 eV cutoff): 16 s on 4 vCPUs (AMD EPYC).", "r²SCAN+rVV10 single point (6 atoms, 243 k-points): 7 s on 4 vCPUs (AMD EPYC).", "Together these used 92 vCPU-seconds."]}}